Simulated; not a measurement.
{"formula": "MgGa2O4", "space_group": "P4_122", "property": "point defect", "of": {"defect": "interstitial H"}, "method": {"name": "HSE06 supercell at one k-point, with the atoms held where r²SCAN left them after a search in PBEsol, and corrected for its size", "program": "VASP 6.6.1, with our DFT code for the band gap and the permittivities, and pydefect 0.10.1 for the correction", "known_error": "Hydrogen's levels were 0.09 eV from measured ones on average in eight semiconductors, though in wide gaps it came out deep where a shallow state is also seen."}, "notes": ["Charges from +1 to −1 were calculated, in a supercell of 112 atoms whose images lie 11.7 Å apart. There, at one mean-value k-point, away from Γ, VASP relaxed twelve defect structures with PBEsol, and then, with r²SCAN, the best at each charge that the defect held. A relaxation stops, often at its first step in the second functional, once it is predicted to gain under 4 meV more in the first or 8 meV in the second, and that gain is counted. One that runs out of steps may have up to 50 meV left. The size correction (after Kumagai and Oba) uses a static permittivity of 9.5 to 9.6 by axis.", "Only its likeliest places were calculated, so a lower one may have been missed. Only the nearest neighbours are listed, so longer bonds may be left out.", "The remaining notes are on the crystal's structure and ground state.", "The gap in r²SCAN is typically 20 to 30% too narrow, by our tests."], "caution": "Some of these results are doubtful; see the notes after them.", "structure": {"cell": {"a": 5.849, "c": 8.264}, "sites": [["Mg", "4a", 0, 0.2448, 0], ["Ga", "4b", 0.5, 0.2427, 0], ["Ga", "4c", 0.2533, 0.2533, 0.375], ["O", "8d", 0.0106, 0.2579, 0.751], ["O", "8d", 0.258, 0.4865, 0.9899]], "relaxed_in": "r²SCAN", "starting_structure": "a calculated one from the Open Quantum Materials Database"}, "values": {"host_band_gap_eV": 4.76, "stable_charges": [1, -1], "transition_levels": [{"charges": "+1/-1", "above_valence_band_eV": 4.39, "below_conduction_band_eV": 0.37}]}, "ground_state": {"method": "r²SCAN", "program": "our DFT code", "energy_above_hull_meV_per_atom": 0, "magnetic_order": "none"}, "notes_on_the_results": {"notes": ["VASP then ran HSE06 on three of the defect's structures and on the perfect cell, with the atoms held. Those are the states that were stable in r²SCAN or might become so, and the hybrid hasn't tested any other charge. The valence-band top is the perfect cell's highest level, moved by r²SCAN's step from its k-point to the true top, and the gap of 4.8 eV is HSE06's by our DFT code.", "As the Fermi level rises through the gap, the defect's charge goes from +1 to −1. (+1/−1) lies 4.39 eV above the valence-band top and 0.37 eV below the conduction-band bottom. It takes more than one electron at once (negative U), and there the charge 0 lies 0.32 eV higher by a hydrogen-like estimate.", "Counting from the valence-band top, the study from r²SCAN's energies, in the same gap, has (+1/−1) at 4.27 eV.", "At a charge of +1, it has 1 O at 0.99 Å. At a charge of −1, it has 2 Ga at 1.62 Å.", "HSE06 often makes so wide a gap too narrow, by a few tenths of an eV or, in the widest, by over 2 eV, so levels may lie further from one edge or both than is given, and one just inside the true gap may be missed."]}, "run_times": {"this_property": ["Our DFT code, r²SCAN single point (28 atoms, 36 k-points): 18 s on 4 vCPUs (AMD EPYC).", "Our DFT code, HSE06 single point (28 atoms, 32 k-points): 75 s on 16 vCPUs (AMD EPYC).", "Our DFT code, r²SCAN single point with band energies (28 atoms, 64 k-points, bands at 4 k-points): 19 s on 4 vCPUs (Intel Xeon).", "Our DFT code, r²SCAN DFPT Γ-point phonons, permittivity and Born charges with their ground state (28 atoms, 36 k-points, further k-points of its own for the field's response): 76 s on 16 vCPUs (AMD EPYC).", "pydefect, finite-size charge corrections, 18 runs: 2 to 3 s each on 4 vCPUs (AMD EPYC), summing to 41 s.", "Its runs, timed or not, include those on the perfect crystal, and the semilocal search for the defect's structures."]}}